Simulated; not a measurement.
{"formula": "La2Cu2Zn3", "space_group": "C2/m", "property": "Bader charges", "method": {"name": "r²SCAN, with Bader's analysis of the density", "program": "our DFT code", "known_error": "In our tests on over 100 crystals, our DFT code's and VASP's mean charges of an element differed by 0.01 e in the median, and by about 0.3 e at most, in perchlorates, where our DFT code's match a calculation with all the electrons."}, "notes": ["Sites are numbered by element in the order of the structure's list, and are given only where an element's atoms differ by 0.05 e or more.", "A Bader charge is not an oxidation state: in a salt it's usually smaller, and in an alloy it also counts how the atoms share the space.", "Our own script averages the atoms' charges, and gives any maximum of the density on a bond between two like atoms of a non-metal or metalloid to those atoms.", "Electrons between the atoms, as in an electride, count as an atom's unless the density has a maximum there."], "values": {"mean_charges_e": {"La": 1.18, "Cu": -0.65, "Zn": -0.35}, "charges_of_unlike_sites_e": {"Zn1": -0.39, "Zn2": -0.34}, "mean_basin_volumes_Å3": {"La": 24.1, "Cu": 17.4, "Zn": 18.5}}, "structure": {"cell": {"a": 10.591, "b": 4.213, "c": 7.086, "beta": 118.95}, "sites": [["La", "4i", 0.3598, 0, 0.2313], ["Cu", "4i", 0.368, 0, 0.7962], ["Zn", "2a", 0, 0, 0], ["Zn", "4i", 0.1421, 0, 0.4274]], "relaxed_in": "r²SCAN", "starting_structure": "a calculated one from the Alexandria database"}, "ground_state": {"method": "r²SCAN", "program": "our DFT code", "energy_above_hull_meV_per_atom": 36, "magnetic_order": "none"}, "run_times": {"this_property": ["Our DFT code, r²SCAN single point with Bader charges (7 atoms, 672 k-points): 14 s on 16 vCPUs (AMD EPYC)."]}}